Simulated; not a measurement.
{"formula": "AgInGeTe4", "space_group": "I-4", "property": "Pockels effect", "method": {"name": "r²SCAN perturbation theory for χ⁽²⁾, the Raman tensors and the Born charges, and r²SCAN+rVV10 finite displacements for the vibrations at Γ, in a clamped cell at 0 K and at low optical frequency", "program": "The DFT code, with our own scripts for combining those by Veithen, Gonze and Ghosez's formula", "known_error": "In our tests on three crystals whose gaps in r²SCAN are under 1.5 eV, CdSe's r was 0.9 times the measured one, GaAs's 1.4 times, and CuCl's had the wrong sign."}, "notes": ["r is in Voigt's notation, with x, y and z along a, b and c. Symmetry gives the entries that aren't listed, and all change sign in the inverted crystal.", "Each largest value is over all polarisations of the light and directions of the field. The field's sense, which isn't given, is the one that makes r positive, and its parts' signs follow that.", "A field E changes the refractive index n by −n³rE/2.", "The values leave out spin–orbit coupling.", "The remaining notes are on the crystal's structure and ground state.", "r²SCAN+rVV10 puts Cu's and Ag's filled d levels too high, so such a compound's gap is typically 0.6 to 1.1 eV too narrow, and can close.", "With spin–orbit coupling a gap in r²SCAN+rVV10 is usually too narrow, so it needn't be nearer the real one than the gap without."], "structure": {"cell": {"a": 6.145, "c": 11.901}, "sites": [["Ag", "2a", 0, 0, 0], ["In", "2c", 0, 0.5, 0.25], ["Ge", "2b", 0, 0, 0.5], ["Te", "8g", 0.2054, 0.2677, 0.6329]], "relaxed_in": "r²SCAN+rVV10", "starting_structure": "a guess, made by putting other elements into another crystal's structure, and relaxing or resizing it with learned potentials"}, "values": {"largest_r_pm_per_V": 11.2, "largest_n3r_pm_per_V": 418, "largest_n3r_over_the_permittivity_along_the_field_pm_per_V": 30.9, "of_the_largest_r": {"light_polarised": "at θ = 52° from z and φ = −30° from x", "field": "at θ = 60° from z and φ = −26° from x", "electrons_part_pm_per_V": 9.77, "ions_part_pm_per_V": 1.46, "clamped_permittivity_along_the_field": 13.6, "vibrations_that_give_most": [{"frequency_cm-1": 117, "part_pm_per_V": 0.55, "kinetic_energy": "49% on Ag and 48% on Te"}, {"frequency_cm-1": 42, "part_pm_per_V": 0.53, "kinetic_energy": "51% on Te, 33% on Ag and 15% on In"}, {"frequency_cm-1": 216, "part_pm_per_V": -0.31, "kinetic_energy": "72% on Ge and 27% on Te"}]}, "r_pm_per_V": {"r41": -8.41, "r63": -7.78, "r51": 5.52, "r13": 4.36}, "electrons_parts_pm_per_V": {"r41": -7.41, "r63": -7.45, "r51": 4.15, "r13": 4.18}, "ions_parts_pm_per_V": {"r41": -1.0, "r63": -0.33, "r51": 1.36, "r13": 0.19}, "refractive_indices_for_light_polarised": {"across c": 3.336, "along c": 3.344}}, "ground_state": {"method": "r²SCAN+rVV10", "program": "dft", "energy_above_hull_meV_per_atom": 0, "magnetic_order": "none"}, "notes_on_the_results": {"notes": ["The electrons' response keeps r²SCAN's own gap, which is about 1.0 eV on its k-mesh, though a mesh can miss the band edges. The cell is clamped, as above its acoustic resonances, so the part that a piezoelectric strain adds is left out.", "The product n³r is largest for about the same light and field as r.", "The ratio of n³r to the clamped permittivity along the field is largest for about the same light and field as r."]}, "run_times": {"this_property": ["r²SCAN DFPT Raman tensors and χ⁽²⁾ with their ground state (7 atoms, 4×4×4 k-mesh, 9×9×9 k-mesh for the density and further k-points of its own for the field's response): 8.9 min on 16 vCPUs (AMD EPYC).", "r²SCAN+rVV10 finite-difference Γ-point phonons with their ground state (7 atoms, 5×5×5 k-mesh): 58 s on 16 vCPUs (AMD EPYC).", "r²SCAN DFPT permittivity and Born charges with their ground state (7 atoms, 5×5×5 k-mesh, 7×7×7 k-mesh for the density and further k-points of its own for the field's response): 69 s on 16 vCPUs (AMD EPYC).", "Together these used 2.9 vCPU-hours."]}}